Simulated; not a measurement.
{"formula": "RbTmP4O12", "space_group": "P2_1/c", "property": "point defect", "of": {"defect": "Cl on O's site", "site": ["O", "4e", 0.1634, 0.7146, 0.0997]}, "method": {"name": "HSE06 supercell at one k-point, with the atoms held where r²SCAN left them after a search in PBEsol, and corrected for its size", "program": "VASP 6.6.1, with our DFT code for the band gap and the permittivities, and pydefect 0.10.1 for the correction"}, "notes": ["The remaining notes are on the crystal's structure and ground state.", "Tm is calculated as trivalent, with its 4f electrons held in the core, so their moment and levels are left out. Its PAW file is pslibrary's, regenerated with an added f projector that was set by agreement with VASP.", "Tm's empty 4f level may really lie below the conduction band, and narrow the gap.", "The gap in r²SCAN is usually too narrow, unless a real 4f level lies inside it."], "caution": "Some of these results are doubtful; see the notes after them.", "values": {"host_band_gap_eV": 7.58, "stable_charges": [1, -1], "transition_levels": [{"charges": "+1/-1", "above_valence_band_eV": 4.35, "below_conduction_band_eV": 3.23}]}, "structure": {"cell": {"a": 10.199, "b": 8.793, "c": 12.685, "beta": 124.13}, "sites": [["Rb", "4e", 0.2331, 0.0629, 0.0428], ["Tm", "4e", 0.3158, 0.7278, 0.8176], ["P", "4e", 0.0248, 0.0241, 0.2802], ["P", "4e", 0.1985, 0.6128, 0.0247], ["P", "4e", 0.3272, 0.1708, 0.3685], ["P", "4e", 0.3906, 0.0919, 0.7424], ["O", "4e", 0.0364, 0.5508, 0.9011], ["O", "4e", 0.0737, 0.5868, 0.7191], ["O", "4e", 0.1349, 0.5933, 0.3016], ["O", "4e", 0.1555, 0.1571, 0.3455], ["O", "4e", 0.1634, 0.7146, 0.0997], ["O", "4e", 0.269, 0.0469, 0.5967], ["O", "4e", 0.2807, 0.2102, 0.756], ["O", "4e", 0.2973, 0.6727, 0.9818], ["O", "4e", 0.3719, 0.0256, 0.3367], ["O", "4e", 0.4249, 0.5427, 0.325], ["O", "4e", 0.4317, 0.2437, 0.4949], ["O", "4e", 0.4745, 0.6773, 0.7429]], "relaxed_in": "r²SCAN", "starting_structure": "a calculated one from the Materials Project"}, "ground_state": {"method": "r²SCAN", "program": "our DFT code", "energy_above_hull_meV_per_atom": 0, "magnetic_order_without_4f_moments": "none"}, "notes_on_the_results": {"notes": ["Charges from +1 to −1 were calculated, in a supercell of 72 atoms whose images lie 8.8 Å apart. There, at one mean-value k-point, away from Γ, VASP relaxed 13 defect structures with PBEsol, and then, with r²SCAN, the best at each charge that the defect held. A relaxation stops, often at its first step in the second functional, once it is predicted to gain under 4 meV more in the first or 8 meV in the second, and that gain is counted. One that runs out of steps may have up to 50 meV left. The size correction (after Kumagai and Oba) uses a static permittivity of 6.1 to 7.3 by axis. Of three sites it is on the one that is lowest at a charge of +1, by 0.38 and 1.57 eV in PBEsol. Its other charges were started only there, and on another site its levels may differ. Of the twelve sites that O has, only three were calculated.", "VASP then ran HSE06 on three of the defect's structures and on the perfect cell, with the atoms held. Those are the states that were stable in r²SCAN or might become so, and the hybrid hasn't tested any other charge. The valence-band top is the perfect cell's highest level, moved by r²SCAN's step from its k-point to the true top, and the gap of 7.6 eV is HSE06's by our DFT code. The 4f electrons of Tm are held in the core, so any band edge, level or trapping that they would bring is left out.", "As the Fermi level rises through the gap, the defect's charge goes from +1 to −1. (+1/−1) lies 4.35 eV above the valence-band top and 3.23 eV below the conduction-band bottom. It takes more than one electron at once (negative U), and there the charge 0 lies 0.35 eV higher.", "Counting from the valence-band top, the study from r²SCAN's energies, in the same gap, has (+1/−1) at 4.32 eV.", "At a charge of +1, it has 1 P at 1.98 Å, where O had 1 P at 1.49 Å, and lies 0.6 Å off the site. At a charge of −1, it has 1 P at 2.55 Å, 4 O at 2.86 to 3.10 Å and 2 Rb at 2.95 to 3.03 Å, where O had 1 P at 1.49 Å and 1 O at 2.54 Å, and lies 2.0 Å off the site.", "At a charge of −1 it has moved so far that it is really an interstitial beside a vacancy. Only the nearest neighbours are listed, so longer bonds may be left out.", "HSE06 often makes so wide a gap too narrow, by a few tenths of an eV or, in the widest, by over 2 eV, so levels may lie further from one edge or both than is given, and one just inside the true gap may be missed."], "on_the_method": {"known_error": "Twenty donors' levels were 0.13 eV from measured ones on average, but the eight deeper than 0.1 eV were 0.3 off and the worst 1.2."}}, "run_times": {"this_property": ["Our DFT code, r²SCAN single point (72 atoms, 18 k-points): 15 s on 16 vCPUs (AMD EPYC).", "Our DFT code, HSE06 single point with band energies (72 atoms, 8 k-points, bands at 1 k-point): 6.5 min on 32 vCPUs (Intel Xeon).", "Our DFT code, r²SCAN single point with band energies (72 atoms, 24 k-points, bands at 4 k-points): 28 s on 16 vCPUs (Intel Xeon).", "Our DFT code, r²SCAN DFPT Γ-point phonons, permittivity and Born charges with their ground state (72 atoms, 18 k-points): 2.2 h on 16 vCPUs (AMD EPYC).", "pydefect, finite-size charge corrections, 14 runs: 2 to 4 s each on 4 vCPUs, summing to 41 s.", "Its runs, timed or not, include those on the perfect crystal, and the semilocal search for the defect's structures."]}}